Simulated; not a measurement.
{"formula": "Mn2(PO4)F", "space_group": "C2/c", "property": "band gap and magnetic moments under pressure", "method": {"name": "r²SCAN+U (U = 1.7 eV on Mn), from cells of slightly less and more volume with the shape and atoms relaxed, at 0 K", "program": "dft", "known_error": "In our tests of r²SCAN on nine mostly stiff crystals without moments, the gap's dE/d ln V was on average 1.0 eV from the measured one and its dE/dP 7 meV per GPa, though a soft crystal's error per GPa can be many times that, and those tests say nothing of a magnet's slopes."}, "notes": ["The remaining notes are on the crystal's structure and ground state.", "In our tests on oxides of divalent Mn or Ni, the gap in r²SCAN with a U was mostly too narrow, by up to 1.8 eV.", "r²SCAN+U can choose the wrong magnetic order, or give one to a crystal that really has none."], "caution": "Some of these results are doubtful; see the notes after them.", "values": {"gap_slope_with_pressure_meV_per_GPa": 1.8, "gap_slope_with_log_volume_eV": -0.2, "least_direct_gap_slope_with_log_volume_eV": -1.26, "log_moment_slope_with_log_volume": 0.05, "hydrostatic_bulk_modulus_GPa": 111}, "structure": {"cell": {"a": 13.455, "b": 6.519, "c": 10.133, "beta": 120.19}, "sites": [["Mn", "8f", 0.0554, 0.2345, 0.4951], ["Mn", "8f", 0.1555, 0.3964, 0.8507], ["P", "8f", 0.1757, 0.0935, 0.3064], ["O", "8f", 0.0839, 0.0356, 0.1422], ["O", "8f", 0.1325, 0.2814, 0.3559], ["O", "8f", 0.1936, 0.0829, 0.9174], ["O", "8f", 0.2105, 0.3554, 0.6879], ["F", "8f", 0.0137, 0.4059, 0.8916]], "relaxed_in": "r²SCAN+U (U = 1.7 eV on Mn)", "starting_structure": "a measured one from the Crystallography Open Database"}, "ground_state": {"method": "r²SCAN+U", "program": "dft", "energy_above_hull_meV_per_atom": 0, "band_gap_eV": 3.56, "magnetic_order": "ferrimagnetic"}, "notes_on_the_results": {"notes": ["With 2% less and more volume (steps of 0.02 in ln V), and the shape and atoms relaxed, in the same magnetic order, the pressure changes by +2.31 and −2.14 GPa, which is a bulk modulus of 111 GPa. Each 1% of volume changes a by 0.33%, b by 0.33% and c by 0.31%, and the angles too.", "The r²SCAN+U gap changes by +7 meV when squeezed and by −1 meV when stretched, so dE/d ln V is −0.20 eV and dE/dP is 1.8 meV per GPa. The two sides differ, so that slope is rough.", "The least direct gap changes by +26 meV when squeezed and by −24 meV when stretched, so its dE/d ln V is −1.26 eV and its dE/dP is 11.3 meV per GPa.", "The integral of the spin density's size, which is 1.23 μB per atom, changes by −0.11% when squeezed and by +0.10% when stretched, so d ln m/d ln V is 0.05.", "A slope of under 1 eV in the volume is within the method's error, so even its sign is unsure.", "The remaining notes are on the crystal's structure and ground state.", "Its opposed Mn moments are equal, as in an antiferromagnet, and it counts as ferrimagnetic only because no symmetry relates their sites."]}, "run_times": {"this_property": ["r²SCAN+U relaxation in a fixed cell, 9 runs (32 atoms, 108 k-points, spin-polarised): from 43 s (2 steps) to 99 s (6 steps) on 16 vCPUs (AMD EPYC), summing to 11 min.", "r²SCAN+U single point with band energies, 3 runs (32 atoms, 108 k-points, bands at 49 k-points, spin-polarised): 36 to 59 s each on 16 vCPUs (AMD EPYC), summing to 2.2 min.", "Together these used 3.5 vCPU-hours."]}}